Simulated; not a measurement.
{"formula": "Zr2WO4(PO4)2", "space_group": "Pbcn", "property": "doping limits", "method": {"name": "r²SCAN supercells of the charged native defects, at one k-point, relaxed in VASP, given their energies by single points in our DFT code, corrected for their size, and set against HSE06's band edges", "program": "VASP 6.6.1 for the supercells' structures, with our DFT code for their energies, our DFT code for the band edges and the permittivity, and pydefect 0.10.1 for the correction", "known_error": "Where two crystals' limits differed by 0.75 eV or more, the one with the lower value had reached the higher measured carrier density in 26 of 26 p-type pairs, mostly against three oxides, and 36 of 47 n-type ones, and in wide gaps the limits can be too hopeful by 0.7 eV or more. Those tests had VASP's energies for the supercells, and not our DFT code's. The cells weren't relaxed again in our DFT code, which would usually change the energies only slightly."}, "notes": ["A limit is the Fermi level at which the first of these native defects costs nothing, and says nothing of whether a dopant dissolves or is shallow.", "The remaining notes are on the crystal's structure and ground state.", "In a wide-gap oxide of Ti, V, Nb, Ta, Mo or W, the gap in r²SCAN is typically 0 to 15% below the measured edge of absorption, by our tests."], "caution": "Some of these results are doubtful; see the notes after them.", "structure": {"cell": {"a": 12.385, "b": 9.23, "c": 9.407}, "sites": [["Zr", "8d", 0.1307, 0.226, 0.0479], ["W", "4c", 0, 0.5384, 0.25], ["P", "8d", 0.1433, 0.1169, 0.3947], ["O", "8d", 0.0279, 0.1698, 0.4168], ["O", "8d", 0.0701, 0.3503, 0.8727], ["O", "8d", 0.0939, 0.4263, 0.1602], ["O", "8d", 0.1517, 0.0449, 0.9289], ["O", "8d", 0.1764, 0.1412, 0.239], ["O", "8d", 0.2192, 0.2008, 0.4935]], "relaxed_in": "r²SCAN", "starting_structure": "a calculated one from the Materials Project"}, "values": {"host_band_gap_eV": 5.28, "p_type_limit_above_valence_band_eV": 1.7, "n_type_limit_below_conduction_band_eV": 1.0, "growth_for_these_limits": "the best for each doping"}, "ground_state": {"method": "r²SCAN", "program": "our DFT code", "energy_above_hull_meV_per_atom": 5, "magnetic_order": "none"}, "notes_on_the_results": {"notes": ["The limits are from vacancies of Zr, W, P and O; the vacancies of whole WO₄ and PO₄ ions; interstitial Zr, W, P and O; the antisites O on Zr, O on P, O on W, Zr on O, P on O, P on Zr, W on O, W on Zr, W on P, Zr on P, Zr on W and P on W. Of the sites of O, only three were calculated. Net charges are in brackets, with any spin. With its electrons paired, each is taken at its usual charges, or, if it has none, at growing charges of both signs, up to one that is too great for it, and beyond 4 only as far as its ions' full charges lead. Unpaired electrons are tried where one of those states has a level for them. A listed state needn't be the defect's stable one anywhere in the gap, and at a high charge may include carriers that the host traps beside it. No molecular ion was calculated as an interstitial. The supercell has 68 atoms, and its images lie 9.2 Å apart. There, at one mean-value k-point, away from Γ, VASP relaxed 186 defect structures with PBEsol, and then, with r²SCAN, each defect's best at each charge that it held. A relaxation stops, often at its first step in the second functional, once it is predicted to gain under 4 meV more in the first or 8 meV in the second, and that gain is counted. One that runs out of steps may have up to 50 meV left. The size correction (after Kumagai and Oba) uses a static permittivity of 8.0 to 9.4 by axis.", "Aligned by the mean electrostatic potential, HSE06's valence-band top lies 0.78 eV below r²SCAN's, and its conduction-band bottom 0.36 eV above r²SCAN's, whose gap is 4.14 eV with the supercell's settings. These values leave out spin–orbit coupling, which narrows the ground state's gap by 0.02 eV. HSE06 can make a gap this wide too narrow, and both limits too hopeful. In our tests the limits were up to 0.7 eV too hopeful in main-group oxides and nitrides, and the gaps fell shortest in salts, while those of titanates and a tantalate were about right. The chemical potentials are bounded by the crystal's competing phases, calculated in our DFT code with r²SCAN at 0 K, and by O₂ at 1000 K and 1 bar, with free energies from CODATA and the NIST-JANAF tables. Any lower form of its own formula is ignored. These energies put the crystal 5 meV per atom above its competing phases of other formulas, which is within the functional's error, so it is taken as level with them, which narrows the chemical potentials' range or fixes them.", "The formation energies and limits are from single points in our DFT code with r²SCAN, at the same k-point, on the structures that VASP relaxed in that functional. The elements' energies are our DFT code's too, as the chemical potentials are. The structures, the spins and the orbitals that decide which states count are VASP's. So are r²SCAN's own gap and band edges above.", "p-type limit: 1.70 eV, counted from the valence-band top into the gap. With the Fermi level there, W on P (+) and W on Zr (2+) cost nothing. This is with chemical potentials, counted from the elements at 0 K, of −9.31 eV for Zr, −5.95 eV for W, −5.82 eV for P and −1.10 eV for O, in equilibrium with O₂ gas at 1000 K and 1 bar, solid WO₃ from the Materials Project and solid Zr₂O(PO₄)₂ from the Materials Project.", "In that growth, with the Fermi level at the valence-band top, the formation energies, in the order in which the donors would pin it, are −1.70 eV for W on P (+), −3.39 eV for W on Zr (2+), an uncertain amount for the O vacancy (2+), an uncertain amount for the PO₄ vacancy (3+), an uncertain amount for the WO₄ vacancy (2+), −4.76 eV for Zr on O (6+), −2.28 eV for interstitial Zr (3+, spin 1/2), −3.60 eV for interstitial W (5+, spin 1/2), −3.27 eV for Zr on O (5+, spin 1/2), −0.62 eV for W on Zr (+, spin 1/2), −1.33 eV for Zr on O (4+), −1.12 eV for P on O (5+), −0.83 eV for W on O (6+), −0.18 eV for interstitial P (4+, spin 1/2), −0.12 eV for W on O (5+, spin 1/2), 1.28 eV for W on O (4+, spin 1), an uncertain amount for P on O (4+, spin 1/2), an uncertain amount for the PO₄ vacancy (2+, spin 1/2), 1.73 eV for Zr on O (3+, spin 1/2), 2.70 eV for P on O (3+), 4.14 eV for W on O (3+, spin 1/2), 1.39 eV for the O vacancy (+, spin 1/2), 4.86 eV for O on P (3+), 4.02 eV for O on P (2+, spin 3/2), an uncertain amount for O on W (3+, spin 3/2), 2.44 eV for P on Zr (+), 5.92 eV for Zr on O (2+), 5.94 eV for P on O (2+, spin 1/2), 7.68 eV for W on O (2+), 7.71 eV for O on W (2+), 8.52 eV for O on Zr (2+, spin 1), 7.62 eV for P on O (+), 8.88 eV for O on W (+, spin 1/2), 9.33 eV for O on Zr (+, spin 1/2), 9.61 eV for Zr on O (+, spin 1/2), 9.88 eV for O on P (+) and 10.90 eV for W on O (+, spin 1/2). The energy of interstitial P (5+) isn't given, since its structure may not be the lowest. The energy of interstitial W (6+) isn't given, since its structure may not be the lowest. The energy of interstitial Zr (4+) isn't given, since its structure may not be the lowest. Where an amount is called uncertain, the potentials at the distant atoms, on which its correction for the supercell's size is aligned, disagree among themselves. Where a defect costs more at a greater charge, by these energies it never takes that charge with the Fermi level in the gap. For a lower form of O on P (+), a lower form of Zr on O (6+) and W on O (8+) there is only a rough estimate from PBEsol, by which each would pin the Fermi level later. W on P (+) has 4 O at 1.75 to 1.78 Å, where P had 4 O at 1.53 Å.", "n-type limit: 1.00 eV, counted from the conduction-band bottom into the gap. With the Fermi level there, P on W (−) costs nothing. This is with chemical potentials, counted from the elements at 0 K, of −6.65 eV for Zr, −2.39 eV for W, −3.13 eV for P and −2.29 eV for O, in equilibrium with solid WO₃ from the Materials Project, solid Zr₂O(PO₄)₂ from the Materials Project, solid W₉O₂₆ (structure by analogy) and solid ZrO₂ from the Materials Project. The limit depends on how stable solid W₉O₂₆ really is, for which only a predicted structure was used.", "In that growth, with the Fermi level at the conduction-band bottom, the formation energies, in the order in which the acceptors would pin it, are −1.00 eV for P on W (−), −0.83 eV for Zr on W (2−), an uncertain amount for the Zr vacancy (4−), an uncertain amount for the P vacancy (5−), an uncertain amount for the W vacancy (6−), 0.83 eV for Zr on P (−), an uncertain amount for the P vacancy (4−, spin 1/2), an uncertain amount for the W vacancy (5−, spin 1/2), an uncertain amount for O on P (5−), an uncertain amount for O on W (6−), 3.43 eV for the Zr vacancy (3−, spin 1/2), an uncertain amount for O on Zr (4−), an uncertain amount for O on W (5−, spin 1/2), an uncertain amount for O on P (4−, spin 1/2), an uncertain amount for O on W (4−), 6.43 eV for O on Zr (3−, spin 1/2), 6.52 eV for P on O (3−), 7.81 eV for O on P (3−), an uncertain amount for W on O (4−), an uncertain amount for O on W (3−, spin 1/2), 5.73 eV for P on O (2−, spin 1/2), 2.97 eV for Zr on W (−, spin 1/2), an uncertain amount for W on O (3−, spin 1/2), 8.19 eV for O on Zr (2−), 8.79 eV for W on O (2−), 9.12 eV for O on P (2−, spin 1/2), 4.93 eV for P on O (−), 10.61 eV for O on W (2−), 10.70 eV for Zr on O (2−), 9.22 eV for W on O (−, spin 1/2), 10.07 eV for Zr on O (−, spin 1/2), 10.97 eV for O on Zr (−, spin 1/2), 11.65 eV for O on P (−) and 12.99 eV for O on W (−, spin 1/2). The energy of interstitial O (2−) isn't given, since its structure may not be the lowest. Where an amount is called uncertain, the potentials at the distant atoms, on which its correction for the supercell's size is aligned, disagree among themselves. The energy of interstitial O (−) isn't given, since its structure may not be the lowest. Where a defect costs more at a greater charge, by these energies it never takes that charge with the Fermi level in the gap. For a lower form of O on W (6−) there is only a rough estimate from PBEsol, by which it would pin the Fermi level later. P on W (−) has 4 O at 1.55 Å, where W had 4 O at 1.77 Å.", "O on Zr (4+), O on Zr (3+), O on W (4+), P on O (7+), P on O (6+) and P on Zr (2+) are left out, since each doesn't hold that charge here, and takes electrons from the valence band or from distant atoms. The WO₄ vacancy (+), the W vacancy (7−), O on Zr (6−), O on Zr (5−), O on P (7−), O on W (8−), O on W (7−), Zr on O (4−) and Zr on O (3−) are left out, since each doesn't hold that charge here, and gives electrons to the conduction band or to distant atoms. Whether a defect holds a charge was tested only in PBEsol or r²SCAN, so a state that is left out might be held with the Fermi level between r²SCAN's band edge and HSE06's. One of the runs for O on W (2+) gave no usable energy, so a cheaper form may have been missed. A hole or an electron in a wide orbital that is made of a band's own states is taken to move with that band's edge from r²SCAN to HSE06. The formation energies above include that change, which is 0.72 eV for Zr on O (2−), 0.72 eV for P on O (3−) and 0.72 eV for W on O (4−)."]}, "run_times": {"this_property": ["Our DFT code, HSE06 single point with band energies (68 atoms, 4 k-points, bands at 3 k-points): 6.5 min on 32 vCPUs (AMD EPYC).", "Our DFT code, r²SCAN single point with band energies (68 atoms, 24 k-points, bands at 4 k-points): 24 s on 16 vCPUs (AMD EPYC).", "Our DFT code, r²SCAN DFPT Γ-point phonons, permittivity and Born charges with their ground state (68 atoms, 8 k-points, further k-points of its own for the field's response): 4.9 min on 16 vCPUs (AMD EPYC).", "pydefect, finite-size charge corrections, 266 runs: 2 to 4 s each on 4 vCPUs (AMD EPYC), summing to 10 min.", "Our DFT code, r²SCAN single point, 77 runs (1 k-point): from 15 s to 2.6 min (both of those: 68 atoms, charged cell) on 4 vCPUs (Intel Xeon), summing to 81 min.", "Its runs, timed or not, include those on the perfect crystal, and any on an element, but not those behind its hull of competing phases."]}}